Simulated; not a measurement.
{"film": "amorphous In–Ga–Zn oxide (In:Ga:Zn = 3:2:1)", "defect": "an added water molecule", "series": "Water molecules in amorphous In–Ga–Zn oxide (In:Ga:Zn = 3:2:1), from site to site", "method": "Plane-wave PAW DFT in our DFT code, at the one k-point (¼, ¼, ¼) and at the film's own fixed lattice. r²SCAN found the structures, with the middle of a smooth cutoff at 330 eV in the searches and then at 540 eV. HSE06, DD-PBE0 and HISS are single points at those structures, at 510 eV. DD-PBE0 has 1/ε∞ = 0.267 of exact exchange, by the film's calculated ε∞, and HISS is a double range-separated hybrid. An even number of electrons was relaxed without spin, and then tested for a lower magnetic state in r²SCAN, but not in the hybrids. \"HSE06, relaxed\" is no single point, but has each structure converged again in HSE06. At each charge DFT relaxed starting structures about the site. Where a first round of those gave a form of the wanted sort, with an even number of electrons, a learned potential proposed more. The lowest form of that sort was taken, which needn't be the lowest in the cell. Where hops were searched, it then settled, step by step, into any lower minimum that it reaches with its charge kept, either over less than 0.2 eV or, if that minimum is no hop away, by a way no higher than its lowest hop. The film wasn't annealed about it. Only the neutral molecule was searched, whole or split into two hydroxyls. For those, each H in turn was also tried on every O within 6 Å of the chosen one, so they needn't be neighbours. The first starts lay within about 3.5 Å of the chosen O, and were followed wherever they relaxed to. No dispersion correction was added, which would lower a molecule's energy in the film. Its turning and rattling are treated as harmonic vibrations, which is crude in a wide void. A formation energy counts from the free molecule at rest. The edges are from a 2×2×2 mesh through Γ. Electrons that spread over more than a quarter of the atoms are the band's, and give no value. Atoms' charges and spins, lengths and harmonic wavenumbers are r²SCAN's, the last with all but the defect's own atoms held. A free energy adds the ideal gases, those atoms' modes and an O₂'s spin states, less the chosen O's three modes for each O of the film that those atoms include or replace, and no other change in the film's vibrations or edges. To see whether the glass itself had relaxed, each of r²SCAN's forms was undone and relaxed, which can miss a gain. A form one hop away wasn't, and may include one. It's the end of a hop that was recorded, and others may end lower. In, Ga and Zn count as bonded to O, F or N within 2.65, 2.35 and 2.5 Å, and to Cl within 0.35 more. Two anions are bonded within 2.1 Å, or 2.3 with Cl. A metal's count of O leaves out an added O₂. Its bond to O is broken or made if it passes that length by 0.15 Å on both sides. Coordinates are in Å from the middle of the defect's anions, or from the O that has most of a lone hole, as are a form's distances to the chosen site and to other forms. The film's change leaves out any atom that is added or taken out, with its bonds.", "film's_making": "The film is modelled by 8 cubic, periodic and stoichiometric cells of 174 atoms, with no surface and no hydrogen of their own. A learned potential cooled each from a melt, at 10 K/ps from 1,900 to 700 K, at no pressure. r²SCAN relaxed the cells to zero pressure, though a cube keeps a shear stress of about 1 GPa, and aged them: it put a vacancy (neutral, and +2) or a proton at each O, or a hydride beside each metal atom, relaxed, undid that and relaxed again, and kept any form that was over 0.04 eV lower with no O–O or metal–metal bond. A wider search can still find lower ones. A sputtered or ALD film isn't made so, and its structure may differ.", "known_errors": "At 30 sites of ten such defects in three compositions, r²SCAN's search was repeated with up to twice the starts and other random shakes. Of their 55 forms, 51 kept their energy within 0.05 eV. The other four differed by 0.3 to 0.5 eV (20 to 35% of r²SCAN's mean gap), two each way, so a search can miss a lower form. In cells four times as large, relaxed again in r²SCAN at the lower cutoff and with no new search, 55 formation energies moved by 0.13 eV, and 39 levels by 0.12 (root mean squares; both about 9% of that gap). Those of charged added O, of two holes and of two trapped electrons moved by up to 0.5. At the same structures, 16 r²SCAN levels differed in VASP by 0.04 eV, and 47 formation energies by 0.08 (root mean squares; 3 and 6% of that gap).", "lab_check": "No energy or level of this defect in an amorphous film was compared with a measurement, so those and their trends with composition are unchecked. In crystals, the enthalpies of making Zn(OH)₂, GaOOH and In(OH)₃ from their metals' oxides and water vapour were compared with measured ones, at 298 K and with r²SCAN's harmonic modes. HSE06's were 20% off (0.14 eV for each H₂O; a root mean square), within our bar of 0.2 eV, DD-PBE0's 19%, HISS's 18% and r²SCAN's 6%. HSE06's changes between metals were off by 97% of the measured changes (0.2 eV), which misses our bar of 50%, mostly as it binds GaOOH's water too weakly. The other hybrids' were about as far off, and r²SCAN's by 25%.", "cell": {"atoms": "In36 Ga24 Zn12 O102", "side_Å": 13.09, "film's_density_g/cm³": 6.15}, "site": "cell 6, site 107, an O that was chosen beside its cell's widest void", "cell's_gap_eV": {"r²SCAN": 1.32, "HSE06": 2.42, "DD-PBE0": 3.28, "HISS": 3.38, "HSE06, relaxed": 2.48}, "charges": [{"charge": "0", "starting_structures": "177", "it_is": "two hydroxyls", "its_anions": [{"atom": "O", "its_metals_(and_how_many_O_each_has)": "Ga at 1.85 Å (4 O), In at 2.07 Å (6 O)", "Bader_charge_e": -1.31}, {"atom": "O", "its_metals_(and_how_many_O_each_has)": "Ga at 1.98 Å (6 O), In at 2.22 Å (7 O), In at 2.53 Å (6 O)", "Bader_charge_e": -1.27}], "hydrogen": [{"nearest_O_Å": 0.966, "next_O_Å": 2.5, "between_those_O_Å": 3.39, "nearest_O's_metals": "Ga at 1.98 Å (6 O), In at 2.22 Å (7 O), In at 2.53 Å (6 O)", "other_H_Å": 4.11, "Bader_charge_e": 0.57}, {"nearest_O_Å": 0.995, "next_O_Å": 1.64, "between_those_O_Å": 2.61, "nearest_O's_metals": "Ga at 1.85 Å (4 O), In at 2.07 Å (6 O)", "other_H_Å": 4.11, "Bader_charge_e": 0.62}], "from_the_chosen_site_Å": 2.96, "film's_change": {"furthest_move": "O by 0.84 Å", "move_over_0.5_Å": "4 O, 2 Zn and 1 In", "bonds_broken": "1 In–O, 1 Ga–O and 2 Zn–O", "bonds_made": "1 In–O"}, "atoms_within_3.5_Å_xyz": "H 1.42 -0.71 0.33; O 0.93 1.69 -0.17; Ga -0.74 2.30 0.39; O -1.89 1.43 -0.78; O 1.89 -1.43 0.78; O -0.77 -1.34 2.00; H -1.42 1.50 -1.65; In 1.36 0.93 -2.15; O 0.01 -1.04 -2.53; O -1.14 1.59 2.00; Ga -0.74 -2.32 -1.41; O -2.26 -1.65 -0.72; Ga 0.62 -2.65 1.69; O 0.14 -3.28 -0.13; In 2.20 2.04 1.45; O 2.97 -0.21 -1.63; O -0.36 1.83 -2.85; In -0.23 0.09 3.41", "its_own_atoms'_wavenumbers_cm⁻¹": [3740, 3084, 1249, 892, 868, 654, 532, 473, 380, 319, 274, 180], "formation_energy_eV": {"r²SCAN": -0.81, "HSE06": -0.48, "DD-PBE0": -0.51, "HISS": -0.6}, "to_add_for_a_free_energy_eV": {"against": "0.01 bar of H₂O"}, "lowest_form_of_the_other_sort": {"it_is": "a whole molecule", "its_anions": [{"atom": "O", "its_metals_(and_how_many_O_each_has)": "In at 2.36 Å (6 O)", "Bader_charge_e": -1.27}], "hydrogen": [{"nearest_O_Å": 0.989, "next_O_Å": 1.81, "between_those_O_Å": 2.67, "nearest_O's_metals": "In at 2.36 Å (6 O)", "other_H_Å": 1.532, "Bader_charge_e": 0.62}, {"nearest_O_Å": 0.982, "next_O_Å": 1.82, "between_those_O_Å": 2.69, "nearest_O's_metals": "In at 2.36 Å (6 O)", "other_H_Å": 1.532, "Bader_charge_e": 0.61}], "from_the_chosen_site_Å": 2.71, "film's_change": {"furthest_move": "O by 0.54 Å", "move_over_0.5_Å": "1 O"}, "its_own_atoms'_wavenumbers_cm⁻¹": [3395, 3300, 1652, 902, 730, 577, 345, 232, 198], "formation_energy_eV": {"r²SCAN": -0.28, "HSE06": 0.12, "DD-PBE0": 0.1, "HISS": 0.08, "HSE06, relaxed": 0.12}, "to_add_for_a_free_energy_eV": {"against": "0.01 bar of H₂O"}}}], "two_hydroxyls_over_the_whole_molecule_eV": {"r²SCAN": -0.53, "HSE06": -0.6, "DD-PBE0": -0.61, "HISS": -0.68}, "notes": ["At charge 0, relaxing in HSE06 led to another structure, with a move of 0.6 Å, so that has no value."], "note_on_the_runs": "A run of rough relaxations has up to four, with the time of all and the steps of the longest.", "run_times": ["rough r²SCAN relaxations of a search, in our DFT code, 49 runs (174 to 177 atoms): 236 to 2,510 s each on 4 vCPUs (AMD EPYC, Intel Xeon).", "relaxations with a learned potential, and not DFT (177 atoms): 8 s on one shared H100.", "r²SCAN relaxation and single point, in our DFT code, 3 runs (174 to 177 atoms): 248 to 342 s each on 8 vCPUs (AMD EPYC, Intel Xeon).", "single points in HSE06, DD-PBE0, HISS, with the search for lower states, in our DFT code, 2 runs (177 atoms): 46 to 55 s each on one H100.", "HSE06 relaxation and single point, in our DFT code, 2 runs (177 atoms): 27 to 30 s each on one H100.", "r²SCAN force constants by finite differences, in our DFT code, 3 runs (174 to 177 atoms): 257 to 1,355 s each on 8 vCPUs (AMD EPYC, Intel Xeon).", "the molecule H₂O in each method, with its modes, in our DFT code (3 atoms): 161 s on 8 vCPUs (AMD EPYC).", "rough r²SCAN relaxations of a search, in our DFT code (174 atoms): 59 s on 8 vCPUs (AMD EPYC).", "single points in HSE06, DD-PBE0, HISS, with the search for lower states, in our DFT code (174 atoms): 38 s on one H200.", "HSE06 relaxation and single point, in our DFT code (174 atoms): 22 s on one H200.", "single points in r²SCAN, HSE06, DD-PBE0, HISS, with the search for lower states, in our DFT code (174 atoms): 124 s on one H200.", "single points in HSE06, with the search for lower states, in our DFT code (174 atoms): 36 s on one H200."]}